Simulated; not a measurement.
{"formula": "MnGeN2", "space_group": "Pna2_1", "property": "electric field gradients and quadrupole couplings", "method": {"name": "r²SCAN", "program": "dft", "known_error": "In our tests on 74 crystals, none a known magnet or with a U, 83 quadrupole couplings lay typically 10% from the measured ones, but small ones can be far off, and in four salts with nearly degenerate d orbitals Fe's Mössbauer splittings were mostly 1.6 to 3 times too large."}, "notes": ["The gradients are for atoms at rest. Vzz is the tensor's principal value of largest size. A coupling is the size of eQVzz/h, for the isotope's tabulated quadrupole moment Q (Stone, IAEA, INDC(NDS)-0833, 2021). A site's number counts its element's sites in the structure's order.", "The gradients are those of the magnetic state, whose order, uneven filling of the orbitals or slight distortion can give a site a gradient or an asymmetry that the structure's symmetry forbids. Where it makes a site's atoms differ, the largest is given. An NQR line leaves out the hyperfine field of that order, which would split it.", "The remaining notes are on the crystal's structure and ground state.", "A real form can lie above another if it is made at high pressure or temperature. DFT can also misrank two forms, as r²SCAN puts rutile above anatase, and hcp Co above bcc.", "r²SCAN can choose the wrong magnetic order, or give one to a crystal that really has none."], "caution": "Some of these results are doubtful; see the notes after them.", "values": {"sites": {"Mn": {"Vzz_1e21_V_per_m2": 1.99, "asymmetry": 0.88, "Vzz_axis": "at 57° to its shortest bond (to N)", "isotope": "55Mn", "quadrupole_coupling_size_MHz": 15.9, "highest_NQR_line_MHz": 4.29}, "Ge": {"Vzz_1e21_V_per_m2": -0.79, "asymmetry": 0.83, "isotope": "73Ge", "quadrupole_coupling_size_MHz": 3.75, "highest_NQR_line_MHz": 0.588}, "N1": {"Vzz_1e21_V_per_m2": 4.08, "asymmetry": 0.9, "isotope": "14N", "quadrupole_coupling_size_MHz": 2.01, "highest_NQR_line_MHz": 1.96}, "N2": {"Vzz_1e21_V_per_m2": 3.78, "asymmetry": 0.85, "isotope": "14N", "quadrupole_coupling_size_MHz": 1.87, "highest_NQR_line_MHz": 1.8}}}, "structure": {"cell": {"a": 5.451, "b": 6.61, "c": 5.256}, "sites": [["Mn", "4a", 0.0781, 0.125, 0], ["Ge", "4a", 0.0722, 0.625, 0.0008], ["N", "4a", 0.0625, 0.6048, 0.355], ["N", "4a", 0.1018, 0.1459, 0.3978]], "relaxed_in": "r²SCAN", "starting_structure": "a calculated one from the Materials Project"}, "ground_state": {"method": "r²SCAN", "program": "dft", "energy_above_hull_meV_per_atom": 7, "magnetic_order": "antiferromagnetic"}, "notes_on_the_results": {"notes": ["By Löwdin's projections, Mn's d orbitals hold 5.34 electrons, and dxy + dx²−y² − (dxz + dyz)/2 − dz² is +0.03, with z along the axis of Vzz. These counts move charge from anions to cations, so they compare only between sites with like neighbours, and to about 0.03 electron. A positive imbalance makes Vzz more positive, but uneven p orbitals, which aren't counted, often outweigh it.", "Where the asymmetry is near 1, Vzz's sign and axis say little.", "The remaining notes are on the crystal's structure and ground state.", "The crystal lies 7 meV per atom above another structure of this formula, one from our own calculations in space group I-42d.", "Without a U, the gap in r²SCAN of a compound with moments on an open d shell can be several times too narrow."]}, "run_times": {"this_property": ["r²SCAN single point with electric field gradients (16 atoms, 200 k-points, spin-polarised): 30 s on 16 vCPUs (AMD EPYC).", "r²SCAN single point (16 atoms, 200 k-points, spin-polarised): 41 s on 16 vCPUs (AMD EPYC).", "Together these used 19 vCPU-minutes."]}}